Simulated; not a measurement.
{"material": "amorphous SiO₂/largely crystalline HfO₂ with an oxide layer of 75% Ti and 25% Sr", "family": "dipole layers between amorphous silica and largely crystalline hafnia", "design": {"dopant": "Ti", "codopant": "Sr", "share": 25}, "added_cations_1e14_per_cm2": {"Sr": 1.81, "Ti": 5.44}, "method": "Learned potentials made this structure. NEP89 quenched the two films, and PET-MAD relaxed them, and then, with every mass set to 25 u, melted the middle of the stack at 5000 K, held it at 3200 K for 4.5 ps, cooled it to 1400 K in 9 ps and then to 100 K, and relaxed it. r²SCAN at 500 eV (PAW, Γ point, dipole correction) then relaxed it for up to 12 steps, towards 0.12 eV/Å. Atoms tagged 0 stayed where the potentials put them, and those tagged 2 moved as one body. The undoped stacks' and crystalline oxides' values were calculated beforehand in the DFT code, with the same PAW files. A threshold shift is the vacuum step of a blank, which is the same stack with a layer of HfO₂, less this stack's.", "check_against_measurements": "This method missed its check: for six elements, differences between mean shifts were 0.32 V off, where 0.25 was allowed and predicting no change gives 0.44. That supports a large change's direction, and not its size. The other quantities are unchecked. Measured with Sr alone, in other stacks: the most negative of five caps of unknown dose (Kirsch et al., Applied Physics Letters, 2008), whose shifts were 0.25 to 0.6 V in size (Sivasubramani et al., VLSI Symposium 2007). Measured with Ti alone, in other stacks: about +0.25 V for 1 nm of its oxide (Maeng et al., Applied Physics Letters 96, 082905, 2010).", "limits": "There is no silicon channel, gate metal or fixed charge, and the layer was put at the interface by hand. The potentials have no explicit long-range electrostatics. PET-MAD's energies favour large dipoles more than r²SCAN's do, so it probably exaggerates differences between layers. The slab's free faces can set its gap. The melt's height is fixed by an assumed volume for each oxide, which the added thickness mostly repeats.", "note": "This is one small glass. Its step scatters from glass to glass by 0.6 to 1.2 V, depending on the layer, so only the mean of many is a prediction. A state's shares are as the DFT code divides it among the atoms, and another division would give other shares.", "zero_of_the_shifts": "The blank only adds HfO₂ to HfO₂, which should shift nothing, yet its vacuum step lies 0.26 ± 0.05 V from that of the stack with no layer, for an unknown cause. So the zero of these shifts is unsure by about that much, and those from the blank were mostly more negative than the measured ones.", "threshold_shift_of_all_cells_V": {"mean": -0.443, "standard_error": 0.079, "cells": 128, "mean_from_the_stack_with_no_layer": -0.178}, "r2SCAN": {"vacuum_step_hafnia_less_silica_eV": -1.31, "slab_gap_eV": 2.969, "highest_filled_state_shares": {"O": 0.95, "Si": 0.0, "Hf": 0.04, "Ti": 0.0, "Sr": 0.0}, "lowest_empty_state_shares": {"O": 0.19, "Si": 0.01, "Hf": 0.02, "Ti": 0.79, "Sr": 0.0}, "threshold_shift_V": -0.515, "largest_force_left_eV_per_angstrom": 0.071, "dopants": {"Sr": {"effective_coordination_number": 5.6, "oxygen_bond_angstrom": 2.587, "share_of_its_oxygens_on_Si": 0.17, "share_of_its_oxygens_on_Hf": 0.83}, "Ti": {"effective_coordination_number": 4.42, "oxygen_bond_angstrom": 1.871, "share_of_its_oxygens_on_Si": 0.38, "share_of_its_oxygens_on_Hf": 0.48}}, "Si_O_Si_bridges": 43, "oxygens_on_one_Si": 10, "O_O_bonds": 0}, "structure_from_the_learned_potentials": {"cell_angstrom": [10.5, 10.5, 29.0], "elements": "O Si O O O O O O Si Si O O O Si O O O Si O O Si O O O Si Si O Si Si Si Si O O O O O O Si Si O Si O Si O O O O O Si Si O O O Si O O O Si O O Si O Si O O Si Si O O O O O Hf O O O Hf O O O O O O O O O Hf O Hf O O O O O O O Hf O O O O O Hf O Hf O O O Hf O Hf Hf Hf O O O Hf O Hf Hf O O O Hf Hf O Hf O Hf O O Hf O O O Hf O Hf Hf Hf O Hf O O O Ti O O Ti O Ti O O O O O O Ti Ti Sr Ti O O O Sr O", "tags": "1100001100011111010100011011000110001000100101011100010010010101011010002121112222112222121221221112211112122222121211112112212221221111121221111111111111111111111111", "positions_angstrom": [[9.098, 3.838, 12.555], [0.706, 1.23, 9.483], [7.84, 9.416, 5.93], [8.157, 5.403, 7.719], [1.144, 0.239, 6.177], [3.814, 4.537, 5.917], [8.001, 9.768, 10.495], [6.231, 0.928, 10.119], [5.002, 1.686, 6.452], [2.759, 5.348, 6.88], [5.724, 2.92, 5.706], [5.028, 2.752, 13.099], [7.685, 9.316, 13.172], [4.727, 1.313, 13.828], [5.428, 5.996, 10.241], [5.758, 8.664, 10.531], [7.448, 3.324, 9.228], [9.819, 5.044, 11.688], [1.737, 1.59, 8.299], [9.828, 0.523, 17.922], [8.158, 5.497, 6.092], [0.932, 2.723, 5.979], [3.029, 6.828, 6.298], [9.277, 4.967, 10.144], [10.42, 7.929, 11.637], [9.995, 9.21, 8.982], [9.959, 8.093, 10.126], [1.394, 1.921, 11.608], [6.322, 9.556, 6.496], [4.019, 7.942, 6.914], [8.679, 4.283, 8.77], [1.459, 7.555, 11.684], [0.907, 4.99, 11.962], [1.177, 5.092, 6.779], [6.14, 9.698, 8.114], [0.122, 8.522, 5.934], [2.156, 6.718, 14.119], [4.744, 5.787, 8.776], [5.435, 4.437, 6.161], [9.903, 0.354, 9.032], [5.542, 7.24, 11.326], [5.652, 0.36, 5.836], [0.051, 3.935, 6.556], [3.728, 4.866, 12.128], [9.838, 3.474, 7.951], [5.062, 3.215, 10.409], [8.956, 8.503, 7.97], [1.462, 0.489, 10.766], [9.444, 2.333, 13.104], [6.072, 2.391, 9.415], [4.578, 7.365, 8.35], [5.369, 8.294, 6.082], [9.338, 4.465, 5.603], [8.532, 10.076, 12.03], [8.583, 6.984, 5.692], [2.973, 9.179, 6.823], [0.43, 2.571, 10.402], [1.333, 9.26, 6.78], [5.412, 1.902, 7.997], [2.869, 2.467, 11.732], [9.041, 8.372, 6.348], [9.997, 9.372, 12.26], [1.845, 1.586, 6.679], [8.624, 1.178, 12.305], [5.596, 4.886, 7.723], [4.208, 3.374, 11.813], [6.516, 9.868, 9.742], [3.397, 1.702, 6.269], [5.976, 0.982, 14.825], [3.217, 5.222, 8.462], [0.969, 8.95, 8.337], [6.674, 5.241, 5.462], [6.433, 7.75, 23.112], [0.066, 4.592, 15.252], [10.389, 6.011, 23.485], [9.311, 3.232, 17.371], [5.846, 9.76, 16.028], [8.799, 2.456, 19.893], [2.331, 9.507, 23.532], [5.136, 9.498, 23.481], [2.649, 4.252, 21.708], [10.43, 4.263, 21.522], [4.001, 9.366, 19.844], [6.556, 5.05, 17.727], [2.331, 6.001, 23.526], [7.905, 0.753, 21.721], [6.431, 0.75, 23.108], [7.577, 9.503, 23.538], [7.926, 0.859, 18.924], [10.436, 0.754, 21.525], [9.919, 7.978, 14.797], [10.381, 2.514, 23.476], [2.655, 0.752, 21.717], [4.541, 0.195, 12.654], [5.186, 7.744, 21.523], [7.908, 7.757, 21.727], [2.508, 0.409, 16.325], [9.253, 5.881, 17.494], [3.42, 1.285, 14.802], [5.179, 4.249, 21.515], [2.325, 2.506, 23.527], [0.924, 8.813, 19.125], [4.656, 0.715, 19.195], [9.084, 9.716, 19.938], [9.222, 9.77, 16.177], [10.438, 7.768, 21.532], [0.818, 2.442, 19.565], [7.902, 4.258, 21.715], [3.769, 6.001, 21.998], [7.572, 2.503, 23.527], [9.02, 6.007, 22.011], [1.182, 4.255, 23.105], [10.002, 4.104, 19.216], [5.184, 0.746, 21.52], [9.144, 8.341, 17.432], [5.134, 5.994, 23.477], [5.679, 8.086, 19.49], [8.019, 6.188, 15.138], [9.66, 7.826, 19.314], [7.375, 6.82, 17.132], [5.13, 2.502, 23.474], [7.563, 0.376, 16.884], [2.721, 8.898, 16.354], [1.187, 7.757, 23.115], [1.182, 0.756, 23.11], [4.552, 6.155, 19.653], [3.771, 9.502, 22.004], [7.577, 6.0, 23.536], [9.015, 2.507, 22.002], [7.456, 8.545, 15.563], [10.387, 9.515, 23.496], [3.766, 2.503, 21.997], [3.867, 2.567, 19.836], [1.282, 4.736, 18.538], [6.268, 2.181, 18.743], [2.336, 3.052, 18.369], [7.502, 7.402, 19.116], [6.427, 4.251, 23.103], [0.591, 0.34, 19.438], [9.024, 9.507, 22.016], [2.656, 7.755, 21.72], [5.3, 4.279, 19.113], [2.419, 0.78, 18.434], [9.465, 5.924, 19.99], [4.567, 0.342, 17.206], [1.474, 8.301, 15.096], [5.58, 8.01, 17.439], [6.412, 10.055, 19.348], [10.37, 2.986, 15.968], [9.141, 2.206, 14.723], [10.028, 6.239, 15.879], [2.251, 9.323, 13.731], [4.091, 7.49, 12.061], [0.638, 10.178, 15.708], [6.66, 6.968, 12.515], [4.885, 8.82, 14.585], [3.988, 4.042, 17.73], [7.912, 7.535, 13.804], [3.894, 9.066, 13.133], [6.913, 2.857, 16.227], [2.357, 6.123, 12.468], [1.529, 2.369, 16.577], [0.547, 2.011, 12.984], [1.057, 6.952, 16.462], [2.649, 7.203, 18.184], [9.452, 6.654, 12.27]]}, "structure_after_r2SCAN": {"cell_angstrom": [10.5, 10.5, 29.0], "elements": "O Si O O O O O O Si Si O O O Si O O O Si O O Si O O O Si Si O Si Si Si Si O O O O O O Si Si O Si O Si O O O O O Si Si O O O Si O O O Si O O Si O Si O O Si Si O O O O O Hf O O O Hf O O O O O O O O O Hf O Hf O O O O O O O Hf O O O O O Hf O Hf O O O Hf O Hf Hf Hf O O O Hf O Hf Hf O O O Hf Hf O Hf O Hf O O Hf O O O Hf O Hf Hf Hf O Hf O O O Ti O O Ti O Ti O O O O O O Ti Ti Sr Ti O O O Sr O", "tags": "1100001100011111010100011011000110001000100101011100010010010101011010002121112222112222121221221112211112122222121211112112212221221111121221111111111111111111111111", "positions_angstrom": [[9.091, 3.875, 12.382], [0.692, 1.24, 9.47], [7.84, 9.416, 5.93], [8.157, 5.403, 7.719], [1.144, 0.239, 6.177], [3.814, 4.537, 5.917], [7.868, 9.631, 10.592], [6.251, 0.946, 10.115], [5.002, 1.686, 6.452], [2.759, 5.348, 6.88], [5.724, 2.92, 5.706], [4.944, 2.56, 12.95], [7.789, 9.483, 13.43], [4.359, 1.145, 13.565], [5.426, 6.0, 10.222], [5.536, 8.748, 10.465], [7.448, 3.324, 9.228], [9.853, 5.088, 11.574], [1.737, 1.59, 8.299], [9.256, 0.283, 17.569], [8.158, 5.497, 6.092], [0.932, 2.723, 5.979], [3.029, 6.828, 6.298], [9.306, 5.03, 10.056], [10.409, 7.961, 11.64], [9.995, 9.21, 8.982], [9.996, 8.096, 10.117], [1.322, 1.966, 11.58], [6.322, 9.556, 6.496], [4.019, 7.942, 6.914], [8.679, 4.283, 8.77], [1.49, 7.764, 11.799], [0.959, 5.054, 11.781], [1.177, 5.092, 6.779], [6.14, 9.698, 8.114], [0.122, 8.522, 5.934], [2.094, 6.694, 14.029], [4.744, 5.787, 8.776], [5.435, 4.437, 6.161], [9.903, 0.354, 9.032], [5.395, 7.31, 11.22], [5.652, 0.36, 5.836], [0.051, 3.935, 6.556], [3.794, 4.851, 12.216], [9.838, 3.474, 7.951], [5.03, 3.238, 10.353], [8.956, 8.503, 7.97], [1.437, 0.522, 10.77], [9.32, 2.348, 12.895], [6.072, 2.401, 9.402], [4.578, 7.365, 8.35], [5.369, 8.294, 6.082], [9.338, 4.465, 5.603], [8.466, 10.07, 12.07], [8.583, 6.984, 5.692], [2.973, 9.179, 6.823], [0.366, 2.584, 10.36], [1.333, 9.26, 6.78], [5.412, 1.902, 7.997], [2.76, 2.601, 11.628], [9.041, 8.372, 6.348], [9.941, 9.39, 12.232], [1.845, 1.586, 6.679], [8.574, 1.195, 12.044], [5.596, 4.886, 7.723], [4.174, 3.366, 11.75], [6.447, 9.874, 9.748], [3.397, 1.702, 6.269], [5.56, 0.618, 14.51], [3.217, 5.222, 8.462], [0.969, 8.95, 8.337], [6.674, 5.241, 5.462], [5.884, 7.385, 22.735], [-0.26, 4.465, 15.031], [9.84, 5.646, 23.108], [8.794, 3.032, 17.052], [5.307, 9.456, 15.728], [8.276, 2.099, 19.53], [1.782, 9.142, 23.156], [4.587, 9.134, 23.105], [2.101, 3.887, 21.332], [9.881, 3.898, 21.145], [3.442, 9.004, 19.463], [6.039, 4.691, 17.343], [1.783, 5.637, 23.15], [7.357, 0.388, 21.344], [5.883, 0.386, 22.732], [7.029, 9.139, 23.162], [7.373, 0.506, 18.592], [9.888, 0.389, 21.148], [9.484, 7.731, 14.556], [9.833, 2.15, 23.099], [2.106, 0.387, 21.34], [3.967, 0.105, 12.363], [4.638, 7.379, 21.147], [7.359, 7.392, 21.351], [2.078, 0.205, 15.839], [8.758, 5.699, 17.256], [3.08, 1.353, 14.529], [4.63, 3.884, 21.139], [1.777, 2.142, 23.15], [0.358, 8.5, 18.778], [4.084, 0.368, 18.823], [8.517, 9.362, 19.551], [8.707, 9.564, 15.794], [9.889, 7.403, 21.156], [0.315, 2.11, 19.251], [7.353, 3.893, 21.339], [3.221, 5.636, 21.622], [7.024, 2.139, 23.15], [8.471, 5.642, 21.635], [0.633, 3.891, 22.728], [9.502, 3.756, 18.926], [4.636, 0.381, 21.144], [8.559, 8.105, 17.038], [4.586, 5.63, 23.1], [5.149, 7.739, 19.14], [7.683, 5.902, 14.859], [9.102, 7.465, 18.882], [6.808, 6.48, 16.791], [4.582, 2.137, 23.098], [7.014, 0.067, 16.547], [2.338, 8.659, 16.231], [0.639, 7.392, 22.738], [0.634, 0.391, 22.733], [4.024, 5.786, 19.316], [3.222, 9.138, 21.627], [7.029, 5.635, 23.16], [8.466, 2.142, 21.625], [6.838, 8.15, 15.262], [9.839, 9.15, 23.119], [3.217, 2.138, 21.621], [3.335, 2.218, 19.484], [0.738, 4.385, 18.153], [5.728, 1.85, 18.405], [1.825, 2.709, 18.043], [6.958, 7.053, 18.75], [5.879, 3.886, 22.727], [0.049, 0.016, 19.041], [8.475, 9.142, 21.639], [2.107, 7.39, 21.344], [4.783, 3.911, 18.751], [1.895, 0.465, 18.05], [8.905, 5.571, 19.64], [4.047, 0.111, 16.816], [1.129, 8.097, 15.039], [5.023, 7.637, 17.101], [5.836, 9.698, 18.946], [9.958, 2.856, 15.738], [8.805, 2.138, 14.44], [9.565, 6.033, 15.671], [1.839, 9.508, 13.867], [3.894, 7.408, 11.852], [0.163, 9.854, 15.597], [6.55, 7.121, 12.346], [4.313, 8.726, 14.203], [3.462, 3.706, 17.393], [7.7, 7.429, 13.751], [3.223, 9.01, 12.82], [6.442, 2.54, 15.866], [2.396, 6.103, 12.396], [1.065, 2.069, 16.227], [0.437, 2.04, 12.934], [0.595, 6.776, 16.282], [2.153, 6.949, 18.028], [9.489, 6.633, 12.155]]}, "run_times": ["melt and quench of 2 cells with the learned potential PET-MAD, 64 runs (166 atoms): 2,059 to 6,243 s each on 4 vCPUs (AMD EPYC, Intel Xeon).", "r²SCAN relaxation, 128 runs (166 atoms): 95 to 902 s each on 16 vCPUs (AMD EPYC, Intel Xeon).", "HSE06 single point, 4 runs (166 atoms): 474 to 616 s each on 16 vCPUs (AMD EPYC)."]}